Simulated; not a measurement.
{"formula": "CsPbF3", "space_group": "R3c", "property": "infrared spectrum", "method": {"name": "r²SCAN, from the harmonic vibrations at Γ and the Born charges", "program": "dft", "known_error": "In our tests of r²SCAN on 200 measured infrared and Raman lines of 41 crystals, half of the frequencies were within 1.6% and nine in ten within 7%, soft ones worst, but no intensity was compared with a measurement."}, "notes": ["By symmetry, the optical modes are 4A1 + 9E, seen in both Raman and infrared spectra; and 5A2, seen in neither.", "Only a few kinds of bond are examined in naming a mode's motion, so it may also stretch others.", "The lines are at their harmonic, transverse frequencies. Stability away from Γ wasn't calculated. Intensities are areas, averaged over directions and for a mole of the formula as it's written. A relative one has the largest as 100, and is null where symmetry forbids the line. Brackets give the direction of the field that is absorbed. Only the main shares of the kinetic energy are given.", "r²SCAN can greatly overstate the polar distortion of a salt of Pb or Bi, and the frequencies and the static permittivity may then be well off.", "The values leave out spin–orbit coupling.", "The remaining notes are on the crystal's structure and ground state.", "Without spin–orbit coupling, the gap in r²SCAN of a halide of Tl or Pb is typically about 10% too narrow.", "With spin–orbit coupling a gap in r²SCAN is usually too narrow, so it needn't be nearer the real one than the gap without."], "values": {"infrared_active_lines": 13, "strongest_line_cm-1": 159, "its_intensity_km_per_mol": 659, "total_intensity_km_per_mol": 1618, "highest_polar_longitudinal_frequency_cm-1": 349, "lines": [{"frequency_cm-1": 59, "symmetry": "E (⊥ c)", "relative_intensity": 0, "raman_active": true, "kinetic_energy": "Cs 69%, F 30%"}, {"frequency_cm-1": 62, "symmetry": "E (⊥ c)", "relative_intensity": 4, "raman_active": true, "kinetic_energy": "Cs 64%, Pb 31%"}, {"frequency_cm-1": 63, "symmetry": "A2", "relative_intensity": null, "raman_active": false, "kinetic_energy": "Cs 99%"}, {"frequency_cm-1": 66, "symmetry": "E (⊥ c)", "relative_intensity": 0, "raman_active": true, "kinetic_energy": "F 65%, Cs 30%"}, {"frequency_cm-1": 70, "symmetry": "A1 (∥ c)", "relative_intensity": 3, "raman_active": true, "kinetic_energy": "Cs 66%, Pb 27%"}, {"frequency_cm-1": 81, "symmetry": "A2", "relative_intensity": null, "raman_active": false, "kinetic_energy": "Pb 59%, F 41%"}, {"frequency_cm-1": 92, "symmetry": "A1 (∥ c)", "relative_intensity": 4, "raman_active": true, "kinetic_energy": "F 100%"}, {"frequency_cm-1": 98, "symmetry": "E (⊥ c)", "relative_intensity": 3, "raman_active": true, "kinetic_energy": "Pb 59%, F 37%"}, {"frequency_cm-1": 105, "symmetry": "E (⊥ c)", "relative_intensity": 4, "raman_active": true, "kinetic_energy": "F 97%"}, {"frequency_cm-1": 116, "symmetry": "E (⊥ c)", "relative_intensity": 0, "raman_active": true, "kinetic_energy": "F 69%, Pb 30%"}, {"frequency_cm-1": 121, "symmetry": "A2", "relative_intensity": null, "raman_active": false, "kinetic_energy": "F 69%, Pb 30%"}, {"frequency_cm-1": 121, "symmetry": "A1 (∥ c)", "relative_intensity": 1, "raman_active": true, "kinetic_energy": "F 93%"}, {"frequency_cm-1": 159, "symmetry": "E (⊥ c)", "relative_intensity": 100, "raman_active": true, "kinetic_energy": "F 87%", "motion": "stretches Pb–F"}, {"frequency_cm-1": 167, "symmetry": "A2", "relative_intensity": null, "raman_active": false, "kinetic_energy": "F 91%"}, {"frequency_cm-1": 171, "symmetry": "E (⊥ c)", "relative_intensity": 54, "raman_active": true, "kinetic_energy": "F 95%", "motion": "stretches Pb–F"}, {"frequency_cm-1": 197, "symmetry": "A1 (∥ c)", "relative_intensity": 70, "raman_active": true, "kinetic_energy": "F 87%", "motion": "stretches Pb–F"}, {"frequency_cm-1": 309, "symmetry": "E (⊥ c)", "relative_intensity": 0, "raman_active": true, "kinetic_energy": "F 99%", "motion": "stretches Pb–F"}, {"frequency_cm-1": 410, "symmetry": "A2", "relative_intensity": null, "raman_active": false, "kinetic_energy": "F 98%", "motion": "stretches Pb–F"}]}, "structure": {"cell": {"a": 6.911, "c": 16.019}, "sites": [["Cs", "6a", 0, 0, 0], ["Pb", "6a", 0, 0, 0.2495], ["F", "18b", 0.04, 0.4622, 0.008]], "relaxed_in": "r²SCAN", "starting_structure": "a measured one from the Crystallography Open Database"}, "ground_state": {"method": "r²SCAN", "program": "dft", "energy_above_hull_meV_per_atom": 0, "magnetic_order": "none"}, "notes_on_the_results": {"notes": ["The Born charges, as means over directions and each element's atoms, are 1.32 for Cs, 3.16 for Pb and −1.49 for F. A line's dipole needn't follow from the mean Born charges, since their principal values run from −2.82 to −0.83 for F."]}, "run_times": {"this_property": ["r²SCAN DFPT Γ-point phonons, permittivity and Born charges with their ground state (10 atoms, 50 k-points, further k-points of its own for the field's response): 18 s on 16 vCPUs (AMD EPYC)."]}}